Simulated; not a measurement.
{"formula": "HfFe2", "space_group": "Fd-3m", "property": "a calculation that gave no result", "of": {"calculation": "a search for hops corrected by DFT", "settings": {"ion": "Fe", "by": "interstitial", "directions": 1}}, "method": {"name": "a search for hops corrected by DFT, for the crystal as relaxed in r²SCAN", "program": "UPET 0.3.1, and the DFT code"}, "notes": ["The remaining notes are on the crystal's structure and ground state.", "r²SCAN can give a metal moments that are too large, or that the real one lacks, and can choose the wrong order."], "structure": {"origin_choice": 2, "cell": {"a": 7.031}, "sites": [["Hf", "8a", 0.125, 0.125, 0.125], ["Fe", "16d", 0.5, 0.5, 0.5]], "relaxed_in": "r²SCAN", "starting_structure": "a calculated one from the Materials Project"}, "ground_state": {"method": "r²SCAN", "program": "dft", "energy_above_hull_meV_per_atom": 0, "magnetic_order": "ferrimagnetic"}, "notes_on_the_results": {"notes": ["No barrier is given for interstitial Fe, since DFT didn't settle the saddle in 10 steps from the learned potential's structure. The search ran in the learned potential PET-OMat, in a supercell of 48 atoms that repeats every 9.9 Å, with the crystal's lattice held. The interstitial is neutral, since the crystal is a metal. As the potential relaxes it in this supercell, without DFT, the interstitial can rest in several forms. Form A is at (0.01, 0.01, 0.24), with 3 Fe at 2.17 Å and 1 Hf at 2.19 Å. Form B, which is 0.16 eV higher, is at (0.07, 0.18, 0.42), with 2 Fe at 2.07 Å and 2 Hf at 2.36 to 2.42 Å. Form C, which is 0.17 eV higher, is a pair of Fe atoms 1.98 Å apart that share one Fe site. In r²SCAN, form B is the lowest, and form A is as low and form C is 0.09 eV higher. As DFT relaxed form B, an atom moved 0.9 Å, so its energy may be another form's. Energies are counted from the interstitial's lowest form, and the potential's values, in the same supercell, are in brackets. Those values, all of the potential's other figures below and the lengths of the hops come from structures that the potential relaxed and DFT didn't. The potential's figures are counted from its own lowest form, which it puts 0.16 eV below the one that is lowest in r²SCAN. The interstitial's hops calculated in r²SCAN are one from form A to form C, in which 2 atoms move together, by 1.24 and 0.99 Å, with its saddle at 0.27 eV (0.18); one from form B to form C, of 0.99 Å, at 0.64 eV (0.19). DFT's steps broke off before they had settled the saddle at 0.64 eV, so that energy is only the last step's, and is no result. The potential's own energies, on structures that it relaxed and DFT didn't, give 0.18 eV in this supercell. Taken as they stand, DFT's give a path in all three directions at 0.27 eV. That figure comes from a run that broke down, so it is no result. For such a defect a potential can be much farther from DFT than for a simple ion in a salt. In the supercell the potential has 0.18 eV for the saddle that limits its own easiest path, and on the same structures, with no atom moved, a second potential, MACE-MPA-0, has 0.12 eV."]}, "run_times": {"this_calculation": ["The learned potential PET-OMat, relaxations and nudged elastic bands for an interstitial's hops, then single points of the smaller cell in MACE-MPA-0 (49 atoms, at least 5 paths, minima and saddles relaxed again with 289 atoms): 97 s on 16 vCPUs (Intel Xeon).", "The learned potential PET-OMat, finite-difference Hessian to precondition DFT's steps, 5 runs (49 atoms): 28 to 35 s each on 4 vCPUs (AMD EPYC), summing to 2.8 min.", "r²SCAN single point, 35 runs (49 atoms, 5×5×5 k-mesh, spin-polarised): 2.5 to 12 min each on 16 vCPUs (AMD EPYC), summing to 4.5 h.", "Together these used 73 vCPU-hours."]}}